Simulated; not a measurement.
{"formula": "LiTaO3", "space_group": "R3c", "property": "a dopant's or impurity's charge states, levels and formation energy", "of": {"defect": "Mg on Li's site"}, "series": ["Guests on Li's site in LiTaO3 (R3c)", "Mg on Li's site in different crystals"], "results": {"r²SCAN": {"method": {"name": "r²SCAN supercell at one k-point, searched from several starting structures in PBEsol, corrected for its size, and set against HSE06's band edges, with the energies of the states that are stable or nearly so from a larger supercell of 190 atoms", "program": "VASP 6.6.1 for the supercells and the alignment of the band edges, and our DFT code for the host's permittivities, gap in HSE06 and competing phases, with our own scripts for the search, the relaxations and the size correction", "known_error": "As it's run here, 16 levels of single donors were 0.12 eV from measured ones on average, or 39% of their mean depth. It gave no value for 4 more, which may be the harder ones. The tests of the method as it's run here weren't blind: the calculation, and our rules for which values count, were refined after results on those cases had been seen, though nothing was fitted to them. With earlier builds and no larger supercell, a blind test missed our pass mark on 20 donors, whose depths were 0.15 eV from measured ones on average (75% of the mean depth). Formation energies were checked only for 8 interstitial 3d metals in Si, and were 0.43 eV (16%) from measured ones on average, and mostly too low.", "formation_energies": "They are VASP's, all raised by 0.04 eV, which is our DFT code's difference from it on single points at a charge of +1, each with its own elements. That is because VASP's PAW files here are lighter."}, "values": {"host_band_gap_in_HSE06_eV": 5.44, "stable_charges": [1, 0], "further_charges_may_be_stable": true, "transition_levels": [{"charges": "+1/0", "rests_on": "the carrier's orbital in the distorted cell without it, which avoids self-interaction", "above_valence_band_eV": 5.17, "below_conduction_band_eV": 0.27}], "formation_energy_with_fermi_level_at_valence_band_top_eV": {"+1": -4.31, "0": 0.86}, "formation_energy_with_fermi_level_in_mid_gap_eV": -1.59, "growth_for_these_energies": {"favours_the_defect": "most", "chemical_potentials_from_elements_at_0_K_eV": {"Mg": -1.68, "Li": -1.47}, "in_equilibrium_with": ["solid LiTaO₂ (structure by analogy)", "solid Mg₄Ta₂O₉ from the Materials Project", "solid MgTa₂O₆ from the Materials Project"]}, "unpaired_electrons": {"+1": 0, "0": 1}, "capture_of_a_carrier": {"charge_before": 0, "captures": "hole", "zero_phonon_line_eV": 5.17, "relaxation_energy_eV": 0.52, "mean_phonon_energy_meV": 89, "huang_rhys_factor": 5.8, "classical_barrier_to_nonradiative_capture_eV": 10.44, "emission_peak_if_radiative_eV": 4.65, "emission_width_at_300_K_eV": 0.52}}, "bader_charges": {"method": "Bader's partition of r²SCAN's density in our DFT code, on VASP's structures and spins, in units of e. They are usually much smaller than formal charges.", "by_the_cell's_charge": {"+1": {"guest": 1.76, "atom_that_it_replaces": 0.91, "nearest_neighbours": [{"element": "O", "count": 6, "mean_charge": -1.37, "in_the_perfect_crystal": -1.32}]}}}, "second_code": {"method": "Our DFT code repeated the stable states in r²SCAN as single points on VASP's structures and spins, with its own PAW files and its own energies of the elements. It then searched each for a lower electronic state, with the spin free and the atoms held. The structures, the band edges, any change in a larger supercell and any hydrogen-like estimate are taken from the first calculation, so those aren't checked. For a localised carrier only the closed shell at its structure was repeated, since its energy is taken from that.", "levels_above_valence_band": {"(+1/0)": {"VASP_eV": 5.17, "dft_eV": 5.19, "difference_as_percent_of_the_gap": 0.4}}, "formation_energy_from_the_elements_in_mid_gap": {"VASP_eV": -1.84, "dft_eV": -1.8, "difference_as_percent": 1.9}, "search_by_charge": {"+1": "It found no state more than 0.05 eV lower."}}}, "HSE06": {"method": {"name": "HSE06 supercell at one k-point, with the atoms relaxed from where r²SCAN left them after a search in PBEsol, and corrected for its size, with r²SCAN's changes of energy in a larger supercell of 190 atoms", "program": "Our DFT code, after the semilocal runs in VASP 6.6.1, with our own scripts for the search, the relaxations and the size correction", "known_error": "As it's run here, 19 levels of single donors were 0.10 eV from measured ones on average, or 32% of their mean depth. It gave no value for 1 more, which may be the harder ones. The tests of the method as it's run here weren't blind: the calculation, and our rules for which values count, were refined after results on those cases had been seen, though nothing was fitted to them. With an earlier build of VASP, no larger supercell and the atoms held, a blind test missed our pass mark on 20 donors, whose depths were 0.13 eV from measured ones on average (59% of the mean depth)."}, "values": {"host_band_gap_eV": 5.43, "stable_charges": [1, 0], "further_charges_may_be_stable": true, "transition_levels": [{"charges": "+1/0", "above_valence_band_eV": 5.25, "below_conduction_band_eV": 0.18, "doubt": "One of its states may have a widely spread carrier, so it is less sure"}]}}, "DD-RSH-CAM": {"method": {"name": "DD-RSH-CAM supercell at one k-point, with the atoms relaxed from where r²SCAN left them after a search in PBEsol, and corrected for its size, with r²SCAN's changes of energy in a larger supercell of 190 atoms", "program": "Our DFT code, after the semilocal runs in VASP 6.6.1, with our own scripts for the search, the relaxations and the size correction", "known_error": "As it's run here, 20 levels of single donors were 0.15 eV from measured ones on average, or 50% of their mean depth, and mostly too deep. The tests of the method as it's run here weren't blind: the calculation, and our rules for which values count, were refined after results on those cases had been seen, though nothing was fitted to them. With an earlier build of VASP, no larger supercell and the atoms held, a blind test missed our pass mark on 17 donors, whose depths were 0.19 eV from measured ones on average (79% of the mean depth)."}, "values": {"host_band_gap_eV": 6.54, "stable_charges": [1, 0], "further_charges_may_be_stable": true, "transition_levels": [{"charges": "+1/0", "above_valence_band_eV": 6.17, "below_conduction_band_eV": 0.37}], "capture_of_a_carrier": {"charge_before": 0, "captures": "hole", "zero_phonon_line_eV": 6.17, "relaxation_energy_eV": 0.85, "mean_phonon_energy_meV": 97, "huang_rhys_factor": 8.8, "classical_barrier_to_nonradiative_capture_eV": 8.28, "emission_peak_if_radiative_eV": 5.32, "emission_width_at_300_K_eV": 0.69}}}}, "agreement": "The functionals r²SCAN, HSE06 and DD-RSH-CAM agree that this defect can turn positive (a donor level), and that it is stable at a charge of +1 and 0. A level counts here however deep it is, and needn't dope the crystal. Further charges may be stable in each. The one level that can be compared is (+1/0): r²SCAN, HSE06 and DD-RSH-CAM put it 95%, 97% and 94% of the way up their gaps, and differ by 3% of the gap. These results aren't independent: the hybrids start from r²SCAN's structures and spins, or from each other's, and try no other charge, and r²SCAN takes HSE06's band edges.", "formation_energy_from_the_elements_in_mid_gap": {"about": "The guest comes from its element at 0 K, and any atom that it replaces returns to its own, so no compound limits their chemical potentials. The Fermi level is in the middle of HSE06's gap, and each method has its own lowest charge there. The elements have r²SCAN's structures and magnetic orders in each method, but for weak moments and moves worth under 0.05 eV, and any change that r²SCAN found in a larger supercell is added in each. Unless it's noted otherwise, the r²SCAN and rev-vdW-DF2 values are VASP's, shifted by our DFT code's difference from it on single points in r²SCAN. The HSE06 value comes from the same code and supercells as its levels, with no dispersion forces. The rev-vdW-DF2 value comes from single points in VASP on r²SCAN's structures and spins, at each charge within 0.5 eV of the lowest in r²SCAN. HSE06's and rev-vdW-DF2's formation energies haven't been checked against measurements.", "r²SCAN": {"program": "VASP, shifted towards our DFT code", "charge": 1, "energy_eV": -1.8}, "HSE06": {"program": "our DFT code", "charge": 1, "energy_eV": -1.78, "by_charge_with_fermi_level_at_valence_band_top_eV": {"+1": -4.49, "0": 0.76}}, "rev-vdW-DF2": {"program": "VASP, shifted towards our DFT code", "charge": 1, "energy_eV": -1.64}, "agreement": {"on_the_sign": "they agree", "spread_eV": 0.16, "spread_as_percent_of_the_mean_size": 9}}, "explaining_quantities": {"about": "These are for the first supercell, and the charges that came out stable, except those whose energy is only an estimate. Each functional relaxes from the last one's structure, and stops once it's predicted to gain under 8 meV more (16 in r²SCAN, after its first step), so distances may be a few hundredths of an Å off its own minimum, or still the last one's. One k-point can split bonds that should be equal, by as much as 6% for a soft centre in a narrow gap, and so a splitting of that size doesn't show a real distortion. A guest's move off its site may be false too. Orbitals are Kohn–Sham ones at the supercell's one k-point, which misses the band edges, and count from that functional's own valence-band top with no correction for the cell's charge, so they aren't transition levels. The nearest atoms needn't all be bonded.", "host_band_edges_on_r²SCAN's_structure_with_the_mean_potentials_aligned": {"r²SCAN": {"valence_band_top_eV": 0.0, "conduction_band_bottom_eV": 4.33}, "HSE06": {"valence_band_top_eV": -0.72, "conduction_band_bottom_eV": 4.71}}, "host_static_permittivity_in_r²SCAN_principal_values": [34.2, 39.5, 39.5], "r²SCAN": {"moments_and_shares": "within VASP's atomic spheres", "nearest_atoms_of_the_replaced_atom_Å": {"O": [2.03, 2.03, 2.03, 2.27, 2.28, 2.28]}, "by_charge": {"+1": {"no_atom_moved_in_this_functional": true, "nearest_atoms_Å": {"O": [2.03, 2.03, 2.04, 2.15, 2.16, 2.16]}, "guest_off_its_site_Å": 0.08, "largest_move_of_a_host_atom_Å": 0.07, "the_cell's_moment_μB": 0, "highest_filled_orbital": {"eV": -0.07, "percent_on_the_guest": 0}, "lowest_empty_orbital": {"eV": 4.44, "percent_on_the_guest": 0}}, "0": {"nearest_atoms_Å": {"O": [2.0, 2.03, 2.04, 2.16, 2.17, 2.18]}, "guest_off_its_site_Å": 0.07, "largest_move_of_a_host_atom_Å": 0.07, "percent_of_the_trapped_carrier_on_the_guest": 0}}}, "HSE06": {"moments_and_shares": "Hirshfeld's and Voronoi's, in our DFT code", "nearest_atoms_of_the_replaced_atom_Å": {"O": [2.04, 2.04, 2.05, 2.28, 2.28, 2.29]}, "by_charge": {"+1": {"nearest_atoms_Å": {"O": [2.04, 2.04, 2.04, 2.16, 2.16, 2.17]}, "guest_off_its_site_Å": 0.08, "largest_move_of_a_host_atom_Å": 0.07, "the_cell's_moment_μB": 0, "highest_filled_orbital": {"eV": -0.06, "percent_on_the_guest": 0}, "lowest_empty_orbital": {"eV": 5.61, "percent_on_the_guest": 0}}, "0": {"nearest_atoms_Å": {"O": [2.03, 2.03, 2.04, 2.16, 2.17, 2.18]}, "guest_off_its_site_Å": 0.09, "largest_move_of_a_host_atom_Å": 0.09, "the_cell's_moment_μB": 1, "moment_on_the_guest_μB": 0.0, "highest_filled_orbital": {"eV": 4.96, "percent_on_the_guest": 0}, "lowest_empty_orbital": {"eV": 5.59, "percent_on_the_guest": 0}}}}, "DD-RSH-CAM": {"moments_and_shares": "Hirshfeld's and Voronoi's, in our DFT code", "nearest_atoms_of_the_replaced_atom_Å": {"O": [2.06, 2.06, 2.06, 2.28, 2.29, 2.3]}, "by_charge": {"+1": {"nearest_atoms_Å": {"O": [2.04, 2.04, 2.04, 2.16, 2.16, 2.16]}, "guest_off_its_site_Å": 0.09, "largest_move_of_a_host_atom_Å": 0.07, "the_cell's_moment_μB": 0, "highest_filled_orbital": {"eV": -0.06, "percent_on_the_guest": 0}, "lowest_empty_orbital": {"eV": 6.75, "percent_on_the_guest": 0}}, "0": {"nearest_atoms_Å": {"O": [2.01, 2.03, 2.03, 2.15, 2.18, 2.18]}, "guest_off_its_site_Å": 0.09, "largest_move_of_a_host_atom_Å": 0.09, "the_cell's_moment_μB": 1, "moment_on_the_guest_μB": 0.0, "highest_filled_orbital": {"eV": 5.2, "percent_on_the_guest": 0}, "lowest_empty_orbital": {"eV": 6.74, "percent_on_the_guest": 0}}}}}, "structure": {"host": {"relaxed_in": "r²SCAN", "relaxed_by": "our DFT code", "cell": {"a": 5.137, "c": 13.801}, "sites": [["Li", "6a", 0, 0, 0], ["Ta", "6a", 0, 0, 0.2171], ["O", "18b", 0.0471, 0.3436, 0.286]], "starting_structure": "a measured one from the Crystallography Open Database"}, "defect_in_r²SCAN": {"supercell_vectors_Å": [[5.137, -8.898, 0.0], [-5.137, -8.898, 0.0], [-5.137, -2.966, -9.201]], "the_16_nearest_atoms_from_the_guest_by_charge_Å": {"+1": [["O", 1.89, 0.04, -0.74], ["O", -0.98, 1.62, -0.75], ["O", -0.91, -1.66, -0.74], ["O", -1.53, 0.17, 1.51], ["O", 0.92, 1.24, 1.51], ["O", 0.62, -1.42, 1.51], ["Ta", 0.0, 0.0, 2.94], ["Ta", -2.61, 1.51, 0.6], ["Ta", 2.62, 1.5, 0.6], ["Ta", -0.01, -3.02, 0.6], ["O", -3.2, 0.05, -0.74], ["O", 1.65, 2.75, -0.74], ["O", 1.56, -2.81, -0.74], ["Ta", 0.01, 2.98, -1.71], ["Ta", 2.58, -1.51, -1.71], ["Ta", -2.59, -1.49, -1.71]], "0": [["O", 1.88, 0.09, -0.69], ["O", -1.0, 1.61, -0.73], ["O", -0.93, -1.66, -0.73], ["O", 0.6, -1.42, 1.52], ["O", 0.89, 1.25, 1.54], ["O", -1.55, 0.16, 1.52], ["Ta", -0.02, 0.0, 2.95], ["Ta", 2.59, 1.48, 0.6], ["Ta", -0.02, -3.03, 0.61], ["Ta", -2.63, 1.51, 0.61], ["O", 1.63, 2.77, -0.73], ["O", 1.54, -2.83, -0.72], ["O", -3.24, 0.04, -0.73], ["O", 0.94, -1.29, -3.0], ["Ta", -0.01, 2.98, -1.7], ["Ta", 2.55, -1.53, -1.72]]}}}, "notes": {"on all the methods": ["Charges from +1 to −1 were calculated, in a supercell of 80 atoms whose images lie 10.3 Å apart. There, at one mean-value k-point, away from Γ, VASP relaxed 16 defect structures with PBEsol, and then, with r²SCAN, the best at each charge that the defect held. A relaxation stops, often at its first step in the second functional, once it is predicted to gain under 4 meV more in the first or 8 meV in the second (16 after its first step), and that gain is counted. One that runs out of steps may have up to 50 meV left. The size correction (after Kumagai and Oba) uses a static permittivity of 34 to 39 by axis. Of the structures in PBEsol, 4 began from random distortions, at a charge of +1. Where PBEsol left other forms near the best there, the lowest few were relaxed in r²SCAN too. That stage found no clearly lower state that is counted.", "At a charge of −1 the extra electrons spread widely from each of the search's usual starting structures that settled in PBEsol, whose conduction band lies too low. So four distorted starting structures were relaxed again at a k-point where that band lies 0.28 eV higher. None gave a settled structure with those electrons localised in the gap. A DX centre isn't ruled out.", "Only the nearest neighbours are listed, so longer bonds may be left out.", "Every value leaves out spin–orbit coupling, which in r²SCAN narrows the host's gap by 0.12 eV (3%).", "The host was relaxed with its symmetry kept. On a coarser k-mesh that both codes took, VASP's gap with the supercell's PAW files differs from our DFT code's in HSE06 by −0.098 eV (−1.8%), and in DD-RSH-CAM by −0.198 eV (−3.0%). The conduction-band bottom is set by our DFT code's gap, so depths below it from VASP's cells would change by as much against VASP's own.", "DD-RSH-CAM's share of exact exchange comes from the electronic permittivity in r²SCAN, and wasn't made self-consistent. Fitted to the screening in the random-phase approximation on r²SCAN's bands, its inverse range is 1.42 Å⁻¹.", "The search can still miss a lower structure. In 91 settled defects of a random sample, twelve further random starting structures at each charge that they held lowered the least energy at some Fermi level by over 0.1 eV in 11, in r²SCAN's first supercell. The median of those falls was 0.4 eV (17% of the gap), and the largest 1.9 eV. Counting unstable charges too, 27 of 424 states fell by over 0.1 eV. This record's values include no such further random structures.", "To scale any error here, 0.1 eV is 1.8% of this crystal's gap in HSE06. The tests and other runs of ours that the methods' notes cite mostly used earlier builds of the programs."], "on r²SCAN": ["Aligned by the mean electrostatic potential, HSE06's valence-band top lies 0.72 eV below r²SCAN's, and its conduction-band bottom 0.38 eV above r²SCAN's, whose gap is 4.33 eV with the supercell's settings. Unless it is said below, a deep level stays put while those edges move, so its depth changes by that edge's shift.", "With r²SCAN, VASP also relaxed the states that are stable or nearly so in a larger supercell, of 190 atoms whose images lie 13.7 Å apart, and corrected them likewise. That changed their energies by −0.02 eV at +1 and −0.08 eV at 0 with the electron trapped. The results include those changes, while the structures are the first cell's. Any other charge takes the change of the nearest one that was repeated without a trapped carrier. Counting from the valence-band top, the first cell alone gave (+1/0) at 5.23 eV.", "At the level (+1/0) the electron is localised on a single Ta (one with 6 O neighbours), though it is at the point of spreading. Its energy is taken from the orbital that it fills, in the distorted cell with that orbital empty, since r²SCAN would spread it out, and moves with the conduction-band bottom from r²SCAN to HSE06. It isn't known whether the defect can turn negative, since no starting structure put a second electron into the first one's distortion.", "At a charge of +1, it has 6 O at 2.03 to 2.16 Å, where Li had 6 O at 2.04 to 2.28 Å. At a charge of 0 the defect has the localised electron. 53% of its orbital is on one Ta, with 20% in all on two more Ta nearby. The first Ta's 6 bonds to O, of 1.91 to 2.07 Å, lengthen by between 0.00 and 0.08 Å.", "At a charge of 0 the defect can capture a hole from the valence-band top, which frees 5.17 eV. The atoms then move, by 1.3 amu^½ Å in mass-weighted distance, and give 0.52 eV to phonons, so the emission peaks at 4.65 eV. That relaxation includes its change of −0.17 eV from the first supercell to the larger one in r²SCAN. Of the first supercell's 0.69 eV, 0.31 eV is the correction for the cell's size, mostly for the ions' polarisation beyond it. The motion and its forces are only those within the cell. By the forces that set off that motion, the phonons' mean energy is 89 meV, and so the Huang–Rhys factor is 5.8. That makes the band 0.50 eV wide at half its height in the cold, and 0.52 eV at 300 K. The two states' parabolas cross 10.4 eV up, which is the classical barrier to capture without light. Any error in HSE06's gap passes into these energies. Stiff modes rule the phonons' mean energy, so the Huang–Rhys factor is a lower bound. The hole is taken from its band's edge, though by this method it first traps itself in this crystal, by 0.79 eV, which would lower the zero-phonon line by as much. In our tests of an earlier version of this method in GaN, emission peaks were 0.15 to 0.9 eV too low, or 4 to 26% of its gap.", "O₂ is taken as no richer than at 1000 K and 1 bar, and all else is at 0 K. With the Fermi level less than 4.31 eV above the valence-band top its energy is below zero, so it would form until it had pushed the Fermi level back.", "In such a compound of Ta, HSE06's gap may be too wide as well as too narrow, and the levels' depths err with it. The edges' error also passes into the formation energies of charged states, and of those with a shallow or localised carrier.", "The chemical potentials rest on energies at 0 K in r²SCAN, by our DFT code, of the elements, the host and any competing phases, each relaxed within its symmetry and searched for lower magnetic states in small cells. Those phases were picked from lists of known and predicted crystals by earlier calculations and learned potentials' estimates, so one may have been missed. Unmeasured cells that seem to be only the host with a little of the guest weren't counted.", "The potentials depend on a compound of which our lists have no measured structure. If it isn't really so stable, the defect would usually cost less."], "on HSE06": ["Our DFT code then relaxed the perfect cell and two of the defect's structures in HSE06, on the same lattice. The perfect cell's atoms moved by up to 0.02 Å, which gained 0.08 eV, and the defect's structures were given the same moves beforehand. The valence-band top and the gap of 5.43 eV are HSE06's by our DFT code for the crystal's own cell, whose atoms were relaxed likewise, but on a k-mesh and with its symmetry kept. That narrowed the gap by 0.01 eV.", "A carrier is widely spread in the hybrid. Such an electron's level is less sure.", "At each structure's end our DFT code searched for a lower electronic state, with the net spin free. The atoms were held in that search, so it can miss a state that is lower only once they have moved. For the states that count it found none more than 0.03 eV lower.", "With r²SCAN, VASP also relaxed the states that are stable or nearly so in a larger supercell, of 190 atoms whose images lie 13.7 Å apart, and corrected them likewise. That changed their energies by −0.02 eV at +1 and −0.08 eV at 0. HSE06 wasn't run in that cell, and its energies at those charges are given the same changes. Any other charge takes the change of the nearest one that was repeated without a trapped carrier. Where its own electron is spread and not trapped, that state takes the change of the one without it.", "As the Fermi level rises through the gap, the defect's charge goes from +1 to 0. (+1/0) lies 5.25 eV above the valence-band top and 0.18 eV below the conduction-band bottom. No negative state was found to be stable in the gap (but no starting structure put a second electron into the first one's distortion).", "Counting from the valence-band top, the study from r²SCAN's energies, in HSE06's gap of 5.44 eV on r²SCAN's structure, has (+1/0) at 5.17 eV. That study's energy at a charge of 0 isn't plain r²SCAN's, whose self-interaction tends to spread a carrier. The trapped electron's energy is taken from its orbital, as calculated in the same structure without that carrier.", "At a charge of +1, it has 6 O at 2.04 to 2.17 Å, where Li had 6 O at 2.05 to 2.29 Å. At a charge of 0, with one unpaired electron and 89% of the atoms' spin on eight Ta, it has 6 O at 2.03 to 2.18 Å, where Li had 6 O at 2.05 to 2.29 Å.", "The defect's own relaxation in HSE06 gained 0.01 eV at +1 and 0.23 eV at 0. At a charge of 0 a carrier has a wide orbital, which in so small a cell gains up to 0.16 eV too much by exchange with itself, so it may be bound that much less.", "The following capture's numbers are only for information, and aren't settled, since a carrier has a wide orbital, which so small a cell confines. At a charge of 0 the defect can capture a hole from the valence-band top, which frees 5.25 eV. The atoms then move, by 1.7 amu^½ Å in mass-weighted distance, and give 0.40 eV to phonons, so the emission peaks at 4.84 eV. Of that relaxation, 0.25 eV is the correction for the cell's size, mostly for the ions' polarisation beyond it. The motion and its forces are only those within the cell. By the forces that set off that motion, the phonons' mean energy is 58 meV, and so the Huang–Rhys factor is 7.0. That makes the band 0.36 eV wide at half its height in the cold, and 0.40 eV at 300 K. The two states' parabolas cross 14.6 eV up, which is the classical barrier to capture without light. Any error in HSE06's gap passes into these energies.", "In such a compound of Ta, HSE06's gap may be too wide as well as too narrow, and the levels' depths err with it."], "on DD-RSH-CAM": ["Our DFT code then relaxed the perfect cell and two of the defect's structures in DD-RSH-CAM, on the same lattice. The perfect cell's atoms moved by up to 0.04 Å, which gained 0.30 eV, and the defect's structures were given the same moves beforehand. The valence-band top and the gap of 6.54 eV are DD-RSH-CAM's by our DFT code for the crystal's own cell, whose atoms were relaxed likewise, but on a k-mesh and with its symmetry kept. That narrowed the gap by 0.01 eV. DD-RSH-CAM's share of exact exchange falls from 100% at short range to 22% at long range, which is the inverse of the crystal's electronic permittivity, and is half way between at 0.3 Å. Where a band edge is made of d levels whose shell isn't full, DD-RSH-CAM's gap can be far too wide: by 1 to 3 eV in the monoxides from MnO to NiO (Liu et al., 2020, J. Phys.: Condens. Matter 32, 015502). In our tests it is 0.7 eV too wide in TiO₂, whose shell is empty, and in LiCoO₂, whose cobalt has no moment, it is 6.5 eV where HSE06 gives 4.2.", "At each structure's end our DFT code searched for a lower electronic state, with the net spin free. The atoms were held in that search, so it can miss a state that is lower only once they have moved. For the states that count it found none more than 0.03 eV lower.", "With r²SCAN, VASP also relaxed the states that are stable or nearly so in a larger supercell, of 190 atoms whose images lie 13.7 Å apart, and corrected them likewise. That changed their energies by −0.02 eV at +1 and −0.08 eV at 0. DD-RSH-CAM wasn't run in that cell, and its energies at those charges are given the same changes. Any other charge takes the change of the nearest one that was repeated without a trapped carrier. Where its own electron is spread and not trapped, that state takes the change of the one without it.", "As the Fermi level rises through the gap, the defect's charge goes from +1 to 0. (+1/0) lies 6.17 eV above the valence-band top and 0.37 eV below the conduction-band bottom. No negative state was found to be stable in the gap (but no starting structure put a second electron into the first one's distortion).", "Counting from the valence-band top, the study from r²SCAN's energies, in HSE06's gap of 5.4 eV, has (+1/0) at 5.17 eV. That puts (+1/0) 0.27 eV below HSE06's conduction-band bottom. That study's energy at a charge of 0 isn't plain r²SCAN's, whose self-interaction tends to spread a carrier. The trapped electron's energy is taken from its orbital, as calculated in the same structure without that carrier.", "At a charge of +1, it has 6 O at 2.04 to 2.16 Å, where Li had 6 O at 2.06 to 2.29 Å. At a charge of 0, with one unpaired electron and 61% of the atoms' spin on one Ta, it has 6 O at 2.01 to 2.18 Å, where Li had 6 O at 2.06 to 2.29 Å.", "The defect's own relaxation in DD-RSH-CAM gained 0.02 eV at +1 and 0.04 eV at 0.", "At a charge of 0 the defect can capture a hole from the valence-band top, which frees 6.17 eV. The atoms then move, by 1.4 amu^½ Å in mass-weighted distance, and give 0.85 eV to phonons, so the emission peaks at 5.32 eV. Of that relaxation, 0.32 eV is the correction for the cell's size, mostly for the ions' polarisation beyond it. The motion and its forces are only those within the cell. By the forces that set off that motion, the phonons' mean energy is 97 meV, and so the Huang–Rhys factor is 8.8. That makes the band 0.68 eV wide at half its height in the cold, and 0.69 eV at 300 K. The two states' parabolas cross 8.3 eV up, which is the classical barrier to capture without light. Any error in DD-RSH-CAM's gap passes into these energies. Stiff modes rule the phonons' mean energy, so the Huang–Rhys factor is a lower bound. This hybrid's light, as it's calculated here, wasn't checked against measurement."]}, "run_times": ["HSE06 single point, with a search for lower states, in our DFT code, 2 runs (80 atoms): 179 to 482 s each on 8 vCPUs (AMD EPYC).", "HSE06 relaxation, with a search for lower states, in our DFT code, 3 runs (80 atoms): 239 to 3,504 s each on 8 vCPUs (AMD EPYC).", "HSE06 band edges of the host in our DFT code (10 atoms): 16 s on 16 vCPUs (AMD EPYC).", "HSE06 relaxation of the host's own cell in our DFT code (10 atoms): 72 s on 8 vCPUs (Intel Xeon).", "HSE06 band edges of the host in our DFT code (10 atoms): 183 s on 8 vCPUs (Intel Xeon).", "DD-RSH-CAM single point, with a search for lower states, in our DFT code, 2 runs (80 atoms): 214 to 613 s each on 8 vCPUs (AMD EPYC).", "DD-RSH-CAM relaxation, with a search for lower states, in our DFT code, 3 runs (80 atoms): 610 to 4,169 s each on 8 vCPUs (AMD EPYC, Intel Xeon).", "DD-RSH-CAM band edges of the host in our DFT code (10 atoms): 32 s on 16 vCPUs (AMD EPYC).", "DD-RSH-CAM relaxation of the host's own cell in our DFT code (10 atoms): 115 s on 8 vCPUs (AMD EPYC).", "DD-RSH-CAM band edges of the host in our DFT code (10 atoms): 120 s on 8 vCPUs (AMD EPYC).", "HSE06 single point of a reference in our DFT code, 2 runs (1 to 2 atoms): 10 to 24 s each on 8 vCPUs (AMD EPYC).", "r²SCAN single point, with a search for lower states, in our DFT code, 3 runs (80 atoms): 53 to 76 s each on 8 vCPUs (AMD EPYC, Intel Xeon).", "r²SCAN single point of a reference in our DFT code, 2 runs (1 to 2 atoms): 3 to 4 s each on 8 vCPUs (AMD EPYC)."]}